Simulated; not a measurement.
{"series": "Capture at the (-1/-2) level of Ge_Al in α-Al₂O₃, alone and with a neighbouring defect", "what_changes": "the neighbour", "about": "These values are gathered from the members' own records, and the series may have further members that aren't given here. A pair of members is compared in the methods that have both. The methods disagree on it if two put it in opposite orders, each by more than any stated margin, and it's otherwise too close to tell if one is within that margin. Signs are counted likewise. A percentage is null where the mean size is within the margin. Agreement between methods doesn't show that they're right.", "quantities": [{"quantity": "the level above the valence band, in eV", "methods_and_checks": ["DFT, in supercells of 120 to 224 sites, with the screened hybrid HSE06, r²SCAN with 1/ε∞ of exact exchange (DD-r²SCAN), the middle-range hybrid HISS and plain r²SCAN. Each has its own band edges and its own curves, along the line between the two charges' minima. A small v is a vacancy. HSE06's levels passed their lab check, missing 55 measured ones, mostly in Si, Ge and GaN, by 0.13 eV on average (10% of the gap), while HISS's and r²SCAN's failed it. HSE06's differences within a host missed by 0.14 eV, nearly their own mean size, its only three in oxides were about 0.4 eV too shallow, and no gate oxide or silicon nitride was checked."], "members": [{"member": "Ge_Al", "note": "-2 is never the stable charge.", "HSE06": 7.78, "DD-r²SCAN": 8.74, "HISS": 8.42, "r²SCAN": 6.96}, {"member": "Ge_Al–v_Al", "note": "Its own record has further notes.", "HSE06": 1.63, "DD-r²SCAN": 2.72, "HISS": 2.17, "r²SCAN": 1.0}, {"member": "Ge_Al–v_O", "note": "Its own record has further notes.", "HSE06": 6.64, "DD-r²SCAN": 7.38, "HISS": 7.1, "r²SCAN": 5.8}, {"member": "Ge_Al–H_i", "HSE06": 6.01, "DD-r²SCAN": 7.18, "HISS": 6.68, "r²SCAN": 5.28}, {"member": "C_O–Ge_Al", "note": "-2 is never the stable charge.", "HSE06": 7.04, "DD-r²SCAN": 8.11, "HISS": 7.73, "r²SCAN": 6.19}, {"member": "Ge_Al–O_i", "note": "-2 is never the stable charge.", "HSE06": 6.03, "DD-r²SCAN": 7.11, "HISS": 6.73, "r²SCAN": 5.18}, {"member": "F_O–Ge_Al", "note": "-1 is never the stable charge. -2 is never the stable charge. Its own record has further notes. In F_O–Ge_Al(-2), F has left its site.", "HSE06": 7.19, "DD-r²SCAN": 8.49, "HISS": 8.01, "r²SCAN": 6.48}, {"member": "Ge_Al–Mg_Al", "note": "-1 is never the stable charge. Its own record has further notes.", "HSE06": 5.66, "DD-r²SCAN": 6.82, "HISS": 6.31, "r²SCAN": 4.92}, {"member": "Cl_O–Ge_Al", "HSE06": 7.53, "DD-r²SCAN": 8.68, "HISS": 8.22, "r²SCAN": 6.8}, {"member": "Ca_Al–Ge_Al", "note": "-1 is never the stable charge. Its own record has further notes.", "HSE06": 5.6, "DD-r²SCAN": 6.76, "HISS": 6.25, "r²SCAN": 4.86}, {"member": "Ge_Al–Zn_Al", "note": "-1 is never the stable charge. Its own record has further notes.", "HSE06": 5.66, "DD-r²SCAN": 6.82, "HISS": 6.31, "r²SCAN": 4.92}, {"member": "Ga_Al–Ge_Al", "note": "-2 is never the stable charge.", "HSE06": 7.74, "DD-r²SCAN": 8.68, "HISS": 8.36, "r²SCAN": 6.91}, {"member": "Ge_Al–Ge_Al", "note": "-1 is never the stable charge. Its own record has further notes.", "HSE06": 5.61, "DD-r²SCAN": 6.81, "HISS": 6.27, "r²SCAN": 4.87}, {"member": "Ge_Al–Y_Al", "note": "-2 is never the stable charge.", "HSE06": 7.36, "DD-r²SCAN": 8.42, "HISS": 8.05, "r²SCAN": 6.54}, {"member": "Ge_Al–Zr_Al", "note": "Its own record has further notes.", "HSE06": 6.9, "DD-r²SCAN": 8.02, "HISS": 7.56, "r²SCAN": 6.19}, {"member": "Ge_Al–Hf_Al", "note": "Its own record has further notes.", "HSE06": 6.88, "DD-r²SCAN": 8.01, "HISS": 7.54, "r²SCAN": 6.18}], "agreement": {"margin": 0.03, "all methods": {"on_each_member's_sign": {"agree": 16, "disagree": 0}, "on_each_pair's_order": {"agree": 110, "disagree": 2, "too_close_to_tell": 8}}, "DD-r²SCAN against HSE06": {"on_each_member's_sign": {"agree": 16, "disagree": 0}, "on_each_pair's_order": {"agree": 112, "disagree": 1, "too_close_to_tell": 7}, "mean_difference": 1.09, "mean_absolute_difference_as_percent_of_the_mean_size": 17.3, "mean_absolute_difference_in_changes_between_members_as_percent_of_their_mean_size": 9.3}, "HISS against HSE06": {"on_each_member's_sign": {"agree": 16, "disagree": 0}, "on_each_pair's_order": {"agree": 116, "disagree": 0, "too_close_to_tell": 4}, "mean_difference": 0.653, "mean_absolute_difference_as_percent_of_the_mean_size": 10.3, "mean_absolute_difference_in_changes_between_members_as_percent_of_their_mean_size": 5.2}, "r²SCAN against HSE06": {"on_each_member's_sign": {"agree": 16, "disagree": 0}, "on_each_pair's_order": {"agree": 114, "disagree": 0, "too_close_to_tell": 6}, "mean_difference": -0.761, "mean_absolute_difference_as_percent_of_the_mean_size": 12.0, "mean_absolute_difference_in_changes_between_members_as_percent_of_their_mean_size": 5.0}}}, {"quantity": "the mean of the two charges' relaxation energies, in eV", "methods_and_checks": ["DFT, in supercells of 120 to 224 sites, with the screened hybrid HSE06, r²SCAN with 1/ε∞ of exact exchange (DD-r²SCAN), the middle-range hybrid HISS and plain r²SCAN. Each has its own band edges and its own curves, along the line between the two charges' minima. A small v is a vacancy. These missed their lab check: 20 in HSE06, mostly in GaN, were too large by 0.17 eV on average (53% of their mean), as an offset and not a factor, though changes within a host were good to 28%."], "members": [{"member": "Ge_Al", "note": "-2 is never the stable charge. HSE06's, HISS's and r²SCAN's rest on an extended curve.", "HSE06": 1.81, "DD-r²SCAN": 1.98, "HISS": 1.97, "r²SCAN": 1.8}, {"member": "Ge_Al–v_Al", "note": "Its own record has further notes.", "HSE06": 1.32, "DD-r²SCAN": 1.65, "HISS": 1.64, "r²SCAN": 0.78}, {"member": "Ge_Al–v_O", "note": "Its own record has further notes.", "HSE06": 1.87, "DD-r²SCAN": 1.92, "HISS": 1.95, "r²SCAN": 1.85}, {"member": "Ge_Al–H_i", "HSE06": 1.43, "DD-r²SCAN": 1.54, "HISS": 1.55, "r²SCAN": 1.38}, {"member": "C_O–Ge_Al", "note": "-2 is never the stable charge. HSE06's and r²SCAN's rest on an extended curve.", "HSE06": 1.93, "DD-r²SCAN": 2.16, "HISS": 2.14, "r²SCAN": 1.84}, {"member": "Ge_Al–O_i", "note": "-2 is never the stable charge.", "HSE06": 1.83, "DD-r²SCAN": 2.04, "HISS": 2.04, "r²SCAN": 1.76}, {"member": "F_O–Ge_Al", "note": "-1 is never the stable charge. -2 is never the stable charge. Its own record has further notes. In F_O–Ge_Al(-2), F has left its site.", "HSE06": 1.82, "DD-r²SCAN": 1.95, "HISS": 1.98, "r²SCAN": 1.75}, {"member": "Ge_Al–Mg_Al", "note": "-1 is never the stable charge. Its own record has further notes.", "HSE06": 1.73, "DD-r²SCAN": 1.86, "HISS": 1.89, "r²SCAN": 1.66}, {"member": "Cl_O–Ge_Al", "HSE06": 1.43, "DD-r²SCAN": 1.56, "HISS": 1.59, "r²SCAN": 1.36}, {"member": "Ca_Al–Ge_Al", "note": "-1 is never the stable charge. Its own record has further notes.", "HSE06": 1.73, "DD-r²SCAN": 1.86, "HISS": 1.89, "r²SCAN": 1.66}, {"member": "Ge_Al–Zn_Al", "note": "-1 is never the stable charge. Its own record has further notes.", "HSE06": 1.73, "DD-r²SCAN": 1.86, "HISS": 1.89, "r²SCAN": 1.65}, {"member": "Ga_Al–Ge_Al", "note": "-2 is never the stable charge. HSE06's, HISS's and r²SCAN's rest on an extended curve.", "HSE06": 1.85, "DD-r²SCAN": 1.98, "HISS": 1.98, "r²SCAN": 1.81}, {"member": "Ge_Al–Ge_Al", "note": "-1 is never the stable charge. Its own record has further notes.", "HSE06": 1.7, "DD-r²SCAN": 1.88, "HISS": 1.9, "r²SCAN": 1.58}, {"member": "Ge_Al–Y_Al", "note": "-2 is never the stable charge. HSE06's and r²SCAN's rest on an extended curve.", "HSE06": 1.78, "DD-r²SCAN": 2.04, "HISS": 2.02, "r²SCAN": 1.7}, {"member": "Ge_Al–Zr_Al", "note": "Its own record has further notes.", "HSE06": 1.84, "DD-r²SCAN": 2.03, "HISS": 2.01, "r²SCAN": 1.77}, {"member": "Ge_Al–Hf_Al", "note": "Its own record has further notes.", "HSE06": 1.9, "DD-r²SCAN": 2.08, "HISS": 2.07, "r²SCAN": 1.85}], "agreement": {"margin": 0.03, "all methods": {"on_each_member's_sign": {"agree": 16, "disagree": 0}, "on_each_pair's_order": {"agree": 85, "disagree": 13, "too_close_to_tell": 22}}, "DD-r²SCAN against HSE06": {"on_each_member's_sign": {"agree": 16, "disagree": 0}, "on_each_pair's_order": {"agree": 88, "disagree": 7, "too_close_to_tell": 25}, "mean_difference": 0.168, "mean_absolute_difference_as_percent_of_the_mean_size": 9.7, "mean_absolute_difference_in_changes_between_members_as_percent_of_their_mean_size": 38.4}, "HISS against HSE06": {"on_each_member's_sign": {"agree": 16, "disagree": 0}, "on_each_pair's_order": {"agree": 87, "disagree": 6, "too_close_to_tell": 27}, "mean_difference": 0.176, "mean_absolute_difference_as_percent_of_the_mean_size": 10.1, "mean_absolute_difference_in_changes_between_members_as_percent_of_their_mean_size": 29.8}, "r²SCAN against HSE06": {"on_each_member's_sign": {"agree": 16, "disagree": 0}, "on_each_pair's_order": {"agree": 96, "disagree": 0, "too_close_to_tell": 24}, "mean_difference": -0.0938, "mean_absolute_difference_as_percent_of_the_mean_size": 5.4, "mean_absolute_difference_in_changes_between_members_as_percent_of_their_mean_size": 44.7}}}, {"quantity": "the classical barrier to capturing an electron, in eV, where the level is in the gap and the curves give one under 2.5", "methods_and_checks": ["DFT, in supercells of 120 to 224 sites, with the screened hybrid HSE06, r²SCAN with 1/ε∞ of exact exchange (DD-r²SCAN), the middle-range hybrid HISS and plain r²SCAN. Each has its own band edges and its own curves, along the line between the two charges' minima. A small v is a vacancy. These missed their lab check: half of 16 in HSE06 were 0.12 to 2.3 eV where the measured activation energy is under 0.09, so a high one doesn't show that the real capture is slow."], "members": [{"member": "Ge_Al", "note": "-2 is never the stable charge. r²SCAN's rests on an extended curve.", "DD-r²SCAN": 0.06}, {"member": "Ge_Al–v_Al", "note": "Its own record has further notes. HSE06's is over 2.5."}, {"member": "Ge_Al–v_O", "note": "Its own record has further notes. DD-r²SCAN's rests on an extended curve.", "HSE06": 0.07, "DD-r²SCAN": 0.02, "HISS": 0.0}, {"member": "Ge_Al–H_i", "HSE06": 0.07, "r²SCAN": 0.04}, {"member": "C_O–Ge_Al", "note": "-2 is never the stable charge.", "DD-r²SCAN": 0.01, "HISS": 0.04}, {"member": "Ge_Al–O_i", "note": "-2 is never the stable charge. HSE06's and r²SCAN's rest on an extended curve.", "HSE06": 0.0, "HISS": 0.04, "r²SCAN": 0.0}, {"member": "F_O–Ge_Al", "note": "-1 is never the stable charge. -2 is never the stable charge. Its own record has further notes. In F_O–Ge_Al(-2), F has left its site.", "DD-r²SCAN": 0.06}, {"member": "Ge_Al–Mg_Al", "note": "-1 is never the stable charge. Its own record has further notes.", "HSE06": 0.07, "r²SCAN": 0.04}, {"member": "Cl_O–Ge_Al", "DD-r²SCAN": 0.0, "HISS": 0.02}, {"member": "Ca_Al–Ge_Al", "note": "-1 is never the stable charge. Its own record has further notes.", "HSE06": 0.08, "r²SCAN": 0.05}, {"member": "Ge_Al–Zn_Al", "note": "-1 is never the stable charge. Its own record has further notes. DD-r²SCAN's rests on an extended curve.", "HSE06": 0.07, "r²SCAN": 0.04}, {"member": "Ga_Al–Ge_Al", "note": "-2 is never the stable charge.", "DD-r²SCAN": 0.05}, {"member": "Ge_Al–Ge_Al", "note": "-1 is never the stable charge. Its own record has further notes.", "HSE06": 0.08, "r²SCAN": 0.05}, {"member": "Ge_Al–Y_Al", "note": "-2 is never the stable charge. DD-r²SCAN's and HISS's rest on an extended curve.", "DD-r²SCAN": 0.04, "HISS": 0.09}, {"member": "Ge_Al–Zr_Al", "note": "Its own record has further notes.", "HSE06": 0.0, "r²SCAN": 0.02}, {"member": "Ge_Al–Hf_Al", "note": "Its own record has further notes.", "HSE06": 0.01, "HISS": 0.05, "r²SCAN": 0.05}]}, {"quantity": "the classical barrier to capturing a hole, in eV, where the level is in the gap and the curves give one under 2.5", "methods_and_checks": ["DFT, in supercells of 120 to 224 sites, with the screened hybrid HSE06, r²SCAN with 1/ε∞ of exact exchange (DD-r²SCAN), the middle-range hybrid HISS and plain r²SCAN. Each has its own band edges and its own curves, along the line between the two charges' minima. A small v is a vacancy. These missed their lab check: half of 16 in HSE06 were 0.12 to 2.3 eV where the measured activation energy is under 0.09, so a high one doesn't show that the real capture is slow."], "members": [{"member": "Ge_Al", "note": "-2 is never the stable charge. HSE06's is over 2.5."}, {"member": "Ge_Al–v_Al", "note": "Its own record has further notes. HSE06's, DD-r²SCAN's, HISS's and r²SCAN's rest on an extended curve.", "HSE06": 0.05, "HISS": 0.08, "r²SCAN": 0.06}, {"member": "Ge_Al–v_O", "note": "Its own record has further notes. HSE06's is not found, as the level stops moving."}, {"member": "Ge_Al–H_i", "note": "HSE06's is over 2.5."}, {"member": "C_O–Ge_Al", "note": "-2 is never the stable charge. HSE06's is over 2.5."}, {"member": "Ge_Al–O_i", "note": "-2 is never the stable charge. HSE06's is over 2.5."}, {"member": "F_O–Ge_Al", "note": "-1 is never the stable charge. -2 is never the stable charge. Its own record has further notes. In F_O–Ge_Al(-2), F has left its site. HSE06's is over 2.5."}, {"member": "Ge_Al–Mg_Al", "note": "-1 is never the stable charge. Its own record has further notes. HSE06's is over 2.5."}, {"member": "Cl_O–Ge_Al", "note": "HSE06's is over 2.5."}, {"member": "Ca_Al–Ge_Al", "note": "-1 is never the stable charge. Its own record has further notes. HSE06's is over 2.5."}, {"member": "Ge_Al–Zn_Al", "note": "-1 is never the stable charge. Its own record has further notes. HSE06's is over 2.5."}, {"member": "Ga_Al–Ge_Al", "note": "-2 is never the stable charge. HSE06's is over 2.5."}, {"member": "Ge_Al–Ge_Al", "note": "-1 is never the stable charge. Its own record has further notes. HSE06's rests on an extended curve."}, {"member": "Ge_Al–Y_Al", "note": "-2 is never the stable charge. HSE06's is over 2.5."}, {"member": "Ge_Al–Zr_Al", "note": "Its own record has further notes. HSE06's is over 2.5."}, {"member": "Ge_Al–Hf_Al", "note": "Its own record has further notes. HSE06's is over 2.5."}]}]}